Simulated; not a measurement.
{"formula": "BaMnFeF7", "space_group": "P2_1/c", "property": "effective masses", "method": {"name": "r²SCAN+U without spin–orbit coupling or phonons, as the bare bands' conductivity masses, averaged over each edge's carriers at 300 K", "program": "The DFT code and BoltzTraP2 26.3.1"}, "notes": ["A carrier's mass is the harmonic mean over directions.", "The distance to the next band is the least at one k-point, among the states within 0.1 eV of the edge.", "A density-of-states mass is that of one band with both spins which would hold as many carriers.", "The moments are held in their order, which a real crystal may have lost at 300 K. Another order, even of nearly the same energy, can halve or double a heavy mass.", "Values are capped at 50 mₑ. A heavier mass is only rough, and the interpolation's noise can make it far too light.", "These masses can depend strongly on the U, and with the same U two codes differed by a quarter in one of our tests. Real carriers in such a crystal may hop as small polarons, which are left out.", "Coordinates of k are in the reciprocal axes of the conventional cell.", "The remaining notes are on the crystal's structure and ground state.", "In our tests on five chlorides and bromides, the gap in r²SCAN with a U was up to 1.5 eV too narrow. We have tested no fluoride, whose gap may be several eV too narrow.", "r²SCAN+U can choose the wrong magnetic order, or give one to a crystal that really has none."], "caution": "Some of these results are doubtful; see the notes after them.", "structure": {"cell": {"a": 5.513, "b": 10.99, "c": 9.16, "beta": 94.55}, "sites": [["Ba", "4e", 0.2277, 0.1678, 0.0411], ["Mn", "4e", 0.188, 0.5642, 0.1197], ["Fe", "4e", 0.3058, 0.6214, 0.7349], ["F", "4e", 0.013, 0.5185, 0.7176], ["F", "4e", 0.0988, 0.735, 0.2129], ["F", "4e", 0.1423, 0.1, 0.5076], ["F", "4e", 0.2871, 0.5961, 0.5235], ["F", "4e", 0.3433, 0.6471, 0.9429], ["F", "4e", 0.4056, 0.2151, 0.7841], ["F", "4e", 0.4922, 0.0296, 0.2531]], "relaxed_in": "r²SCAN+U (U = 1.7 eV on Mn and 2.5 eV on Fe)", "starting_structure": "a measured one from the Crystallography Open Database"}, "values": {"electron_mass_mₑ": "over 50", "electron_masses_by_direction_mₑ": {"along a": "over 50", "normal to the ab plane": "over 50", "along b": "over 50"}, "electron_density_of_states_mass_mₑ": 35, "effective_density_of_conduction_states_at_300_K_per_cm3": 5.1e+21, "conduction_bottom_at": "zone-boundary point k = (0, 0.5, 0)", "distance_to_the_next_conduction_band_of_its_spin_eV": 0.0, "distance_to_the_conduction_bottom_of_the_other_spin_eV": 3.12, "hole_mass_mₑ": 30, "hole_masses_by_direction_mₑ": {"at 20° from [101]": 18, "along b": 24, "at 7° from [10−1]": "over 50"}, "hole_density_of_states_mass_mₑ": 12, "effective_density_of_valence_states_at_300_K_per_cm3": 1.1e+21, "valence_top_at": "zone-boundary point k = (0.5, 0, 0)", "distance_to_the_next_valence_band_of_its_spin_eV": 0.0, "distance_to_the_valence_top_of_the_other_spin_eV": 2.13}, "ground_state": {"method": "r²SCAN+U", "program": "dft", "energy_above_hull_meV_per_atom": 0, "magnetic_order": "ferrimagnetic"}, "notes_on_the_results": {"notes": ["Electrons, whose edge lies at the zone-boundary point k = (0, 0.5, 0): 120 mₑ along a, 390 normal to the ab plane and 670 along b, with a harmonic mean of 250. Their density-of-states mass, that of one band with both spins which would hold as many carriers as all their valleys do, is 34.8 mₑ. Two bands of one spin meet at the edge. The other spin's edge lies about 3.12 eV higher.", "Holes, whose edge lies at the zone-boundary point k = (0.5, 0, 0): 17.5 mₑ at 20° from [101], 23.7 along b and over 900 at 7° from [10−1], with a harmonic mean of 29.9. Their density-of-states mass, that of one band with both spins which would hold as many carriers as all their valleys do, is 12.1 mₑ. At the edge's own wavevector, the next band of its spin lies 0.08 eV lower. Among the states within 0.1 eV of the edge, that vertical distance falls to zero. The other spin's edge lies about 2.13 eV lower.", "The interpolation failed our checks on a uniform k-mesh of 108 points, so these masses are from one of 280, with any finer points near the band edges."], "on_the_method": {"known_error": "We have no test on magnets or on bands as narrow as its electrons' and holes', whose masses depend strongly on the functional and the U, and whose real carriers often hop as small polarons."}}, "run_times": {"this_property": ["r²SCAN+U single point with band energies, 16 runs (40 atoms, 72 k-points, spin-polarised): from 52 s (bands at 1 k-point) to 3.5 min (bands at 194 k-points) on 16 vCPUs (AMD EPYC), summing to 36 min.", "BoltzTraP2, band interpolation and Boltzmann transport, 2 runs (40 atoms, 20 bands): 6 s (65 irreducible k-points) and 12 s (507 irreducible k-points) on 4 vCPUs (AMD EPYC).", "Together these used 9.7 vCPU-hours."]}}